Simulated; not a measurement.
{"material": "Pb on AlGaAs₂(001)", "family": "semiconductors under one contact", "design": {"semiconductor": "AlGaAs2", "face": "(001)", "contact": "Pb"}, "name": "Pb on AlGaAs₂(001)", "semiconductor": "AlGaAs2", "semiconductor_face": "(001)", "contact": "Pb", "contact_structure": "fcc", "contact_space_group": "Fm-3m", "spin": "none, so any magnetic order is left out", "terminating_element": null, "segregated_element": null, "method": "Periodic cells of alternating semiconductor and contact, each with two interfaces and its own orientation of the contact, which takes the strain. The learned potential PET-MAD chose each cell's endings and arrangement. Our DFT code then relaxed all but the semiconductor's middle in r²SCAN (PAW, 480 eV). A barrier joins r²SCAN's Fermi level to the bulk's HSE06 band edges through the electrostatic potential in that middle, with spin–orbit coupling in the valence edge. It and the interface energy are means of the cell's two interfaces. The interface energy is against the bulk semiconductor and the strained contact, whose strain energy is the learned potential's, at the chemical potentials given, which are in the middle of any range that is left free, and against the pure element for any added atoms. That with no reservoir has each cell at the potentials that favour it least, of those that the two crystals allow with the difference between the two mixed elements held as given. A relaxation has settled once its forces are under 0.12 eV/Å and the next step promises under 0.03 eV, or once they are under 0.35 eV/Å and two steps have gained under 0.03 eV.", "check_against_measurements": {"summary": "The calculated electron barriers were compared with 84 published values, for cleanly laid metals and a few silicides on 16 semiconductors, and their difference between two semiconductors under one contact was 0.42 eV off (root mean square), or 0.38 eV without two partly finished cases. Diamond, SiC, GaN and ZnO were then set aside, as their barriers had been 0.6 to 1.2 eV off in separate checks of changing the contact, and on the other eleven it was 0.30 eV off, against 0.58 eV for predicting none, with barriers that were 0.16 eV too low on average, and nearly 0.4 eV on ZnS, ZnTe and CdTe. The difference between two contacts on one III–V crystal was worse than predicting none, and so was that between two nitrides or other such compounds on Si or Ge. On Ge, counting a later comparison, six of the seven contacts that were calculated under 0.35 eV measure 0.49 to 0.60. The ordered alloys, InAs, GaSb, AlSb, AlP, BP, BAs, BeTe, CdSe, the polar faces of CdS, compound contacts on any of these but Si and Ge, hole barriers, interface energies and the effect of changing the face are unchecked.", "properties": {"electron barrier": {"bar": "missed, with an error in a change of 0.42 eV, against a bar of 0.40 and 1.50 for predicting no change, once two partly finished cases are counted", "least_change_taken_as_resolved": "0.45 eV"}}, "failed": {"a barrier's change between two contacts on one III–V crystal": "an error in a change of 0.22 eV, against a bar of 0.40 and 0.17 for predicting no change", "a barrier's change between two nitrides or other such compounds on Si or Ge": "an error in a change of 0.36 eV, against a bar of 0.40 and 0.26 for predicting no change"}}, "notes": ["with one cell, the barrier is that of the arrangement found, and another search could give a different one", "arsenic's chemical potential is against its layers as r²SCAN relaxed them, which lie much further apart than in grey arsenic", "every interface is clean and at 0 K; the search lets the outer 3 to 4 Å of each crystal mix, which for a reactive metal can take up most or all of the contact, as that may be only 11 Å thick", "the search is short and can miss the lowest arrangement, and the barriers have no image lowering or band bending", "the k-mesh is shifted to leave out the zone's centre, so states at a band's very edge aren't sampled; a negative barrier means that the Fermi level lies in the band, and its size is rough", "VASP supplied the band edges' small steps from the k-mesh to the true extrema, and the spin–orbit shift", "the two mixed elements' chemical potentials differ as the energies of formation of AlAs and GaAs do, or as nearly as the contact allows", "AlGaAs₂ is an ordered crystal, which stands for the alloy with equal parts", "a parent compound's calculated gap is 0.2 to 0.4 eV too narrow, so this crystal's is probably narrower than the real alloy's"], "caution": "Some of these results are doubtful; see the notes after them.", "electron_barrier_eV": 1.31, "hole_barrier_eV": 0.43, "hse06_band_gap_eV": 1.74, "interface_energy_J_per_m2": 0.59, "interface_energy_with_no_reservoir_J_per_m2": 0.81, "values_are": "means over the cells", "cells_without_a_result": 0, "barrier_standard_error_eV": 0.14, "barrier_standard_error_is": "from the 0.14 eV by which such a contact's cells usually scatter", "chemical_potentials_against_the_elements_eV": {"Al": -0.79, "Ga": -0.45, "As": -0.45, "Pb": 0.0}, "cells": [{"contact_face": "(100)", "contact_strains_percent": [1.6, 1.6], "area_angstrom2": 64.5, "formula": "Al16As36Ga16Pb30", "electron_barrier_eV": 1.31, "hole_barrier_eV": 0.43, "interface_energy_J_per_m2": 0.59, "k_mesh": [4, 4, 1], "largest_force_eV_per_angstrom": 0.076, "relaxation_settled": true, "thickest_mixed_layer_angstrom": 0.0, "contact_atoms": 30, "contact_atoms_over_3.6_angstrom_from_the_semiconductors": 22, "structure_from_the_learned_potential": {"lattice_angstrom": [[8.029, 0.0, 0.0], [0.0, 8.029, 0.0], [1.242, 3.613, 40.371]], "species": ["Pb", "Pb", "Pb", "Pb", "Pb", "Pb", "Pb", "Pb", "Pb", "Pb", "As", "As", "As", "As", "Al", "Al", "Al", "Al", "As", "As", "As", "As", "Ga", "Ga", "Ga", "Ga", "As", "As", "As", "As", "Al", "Al", "Al", "Al", "As", "As", "As", "As", "Ga", "Ga", "Ga", "Ga", "As", "As", "As", "As", "Al", "Al", "Al", "Al", "As", "As", "As", "As", "Ga", "Ga", "Ga", "Ga", "As", "As", "As", "As", "Al", "Al", "Al", "Al", "As", "As", "As", "As", "Ga", "Ga", "Ga", "Ga", "As", "As", "As", "As", "Pb", "Pb", "Pb", "Pb", "Pb", "Pb", "Pb", "Pb", "Pb", "Pb", "Pb", "Pb", "Pb", "Pb", "Pb", "Pb", "Pb", "Pb", "Pb", "Pb"], "cartesian_positions_angstrom": [[5.207, 3.54, -16.625], [1.996, 2.016, -16.562], [6.787, 0.476, -16.649], [0.517, 5.192, -16.51], [3.469, 6.857, -16.513], [6.017, 6.035, -14.499], [4.036, 0.452, -13.232], [8.018, 3.573, -13.237], [4.035, 3.664, -13.2], [8.019, 0.357, -13.202], [2.035, 0.02, -11.368], [1.985, 4.004, -11.367], [6.039, 3.965, -11.316], [6.015, 0.065, -11.314], [2.006, 6.028, -9.98], [6.022, 6.03, -9.985], [2.006, 2.011, -9.93], [6.021, 2.015, -9.858], [-0.002, 6.03, -8.549], [4.016, 6.023, -8.55], [0.015, 2.01, -8.489], [3.998, 2.014, -8.49], [0.008, 4.032, -7.097], [4.01, 8.02, -7.098], [4.012, 4.032, -7.094], [0.006, 8.02, -7.093], [6.022, -0.004, -5.669], [6.025, 4.02, -5.669], [2.01, -0.006, -5.66], [2.009, 4.021, -5.66], [6.022, 6.022, -4.256], [6.022, 2.007, -4.256], [2.007, 6.022, -4.256], [2.007, 2.007, -4.256], [0.0, 6.022, -2.844], [0.0, 2.007, -2.844], [4.015, 6.022, -2.844], [4.015, 2.007, -2.844], [0.0, 0.0, -1.422], [0.0, 4.015, -1.422], [4.015, 0.0, -1.422], [4.015, 4.015, -1.422], [6.022, 0.0, 0.0], [6.022, 4.015, 0.0], [2.007, 0.0, 0.0], [2.007, 4.015, 0.0], [6.022, 6.022, 1.411], [6.022, 2.007, 1.411], [2.007, 6.022, 1.411], [2.007, 2.007, 1.411], [0.0, 6.022, 2.822], [0.0, 2.007, 2.822], [4.015, 6.022, 2.822], [4.015, 2.007, 2.822], [0.0, 0.0, 4.245], [0.0, 4.015, 4.245], [4.015, 0.0, 4.245], [4.015, 4.015, 4.245], [6.03, -0.003, 5.667], [6.027, 4.01, 5.672], [2.0, -0.004, 5.667], [2.003, 4.011, 5.673], [1.991, 1.999, 7.082], [6.036, 2.0, 7.085], [1.99, 6.022, 7.085], [6.035, 6.022, 7.081], [4.011, 1.981, 8.462], [4.014, 6.035, 8.461], [8.03, 2.002, 8.531], [8.024, 6.012, 8.53], [4.015, 4.008, 9.834], [4.015, 8.022, 9.92], [8.03, 8.021, 9.969], [8.029, 4.006, 9.983], [2.074, 4.019, 11.32], [5.954, 3.987, 11.32], [2.025, 8.002, 11.375], [6.006, 0.008, 11.373], [2.382, 2.014, 13.19], [5.666, 5.991, 13.191], [2.455, 5.999, 13.225], [5.591, 2.007, 13.228], [0.012, 3.995, 14.449], [0.859, 6.529, 16.511], [7.234, 1.494, 16.546], [5.579, 4.806, 16.62], [2.473, 3.216, 16.623], [4.036, -0.019, 16.582], [3.138, 5.671, 18.876], [0.023, 4.016, 18.845], [4.94, 2.339, 18.896], [1.647, 0.864, 18.909], [6.414, 7.149, 18.904], [0.895, 6.518, 21.474], [5.561, 4.726, 21.469], [2.351, 3.237, 21.48], [7.24, 1.616, 21.527], [4.112, -0.023, 21.496]]}, "structure_relaxed_in_r2scan": {"lattice_angstrom": [[8.029, 0.0, 0.0], [0.0, 8.029, 0.0], [1.201, 3.632, 40.244]], "species": ["Pb", "Pb", "Pb", "Pb", "Pb", "Pb", "Pb", "Pb", "Pb", "Pb", "As", "As", "As", "As", "Al", "Al", "Al", "Al", "As", "As", "As", "As", "Ga", "Ga", "Ga", "Ga", "As", "As", "As", "As", "Al", "Al", "Al", "Al", "As", "As", "As", "As", "Ga", "Ga", "Ga", "Ga", "As", "As", "As", "As", "Al", "Al", "Al", "Al", "As", "As", "As", "As", "Ga", "Ga", "Ga", "Ga", "As", "As", "As", "As", "Al", "Al", "Al", "Al", "As", "As", "As", "As", "Ga", "Ga", "Ga", "Ga", "As", "As", "As", "As", "Pb", "Pb", "Pb", "Pb", "Pb", "Pb", "Pb", "Pb", "Pb", "Pb", "Pb", "Pb", "Pb", "Pb", "Pb", "Pb", "Pb", "Pb", "Pb", "Pb"], "cartesian_positions_angstrom": [[5.259, 3.52, -16.681], [2.039, 2.036, -16.565], [6.742, 0.455, -16.682], [0.512, 5.205, -16.633], [3.49, 6.833, -16.626], [6.012, 6.051, -14.457], [4.052, 0.412, -13.228], [7.99, 3.625, -13.237], [4.002, 3.698, -13.207], [8.029, 0.348, -13.201], [2.037, -0.011, -11.377], [1.968, 4.019, -11.373], [6.012, 3.965, -11.324], [6.028, 0.058, -11.315], [2.005, 6.021, -9.967], [6.022, 6.023, -9.981], [2.004, 2.003, -9.968], [6.022, 2.013, -9.867], [-0.002, 6.026, -8.542], [4.016, 6.021, -8.544], [0.022, 2.007, -8.501], [3.99, 2.011, -8.504], [0.006, 4.024, -7.099], [4.009, 8.023, -7.101], [4.011, 4.024, -7.097], [0.002, 8.022, -7.095], [6.019, -0.002, -5.676], [6.024, 4.017, -5.677], [2.007, -0.006, -5.671], [2.008, 4.022, -5.67], [6.022, 6.022, -4.256], [6.022, 2.007, -4.256], [2.007, 6.022, -4.256], [2.007, 2.007, -4.256], [0.0, 6.022, -2.844], [0.0, 2.007, -2.844], [4.015, 6.022, -2.844], [4.015, 2.007, -2.844], [0.0, 0.0, -1.422], [0.0, 4.015, -1.422], [4.015, 0.0, -1.422], [4.015, 4.015, -1.422], [6.022, 0.0, 0.0], [6.022, 4.015, 0.0], [2.007, 0.0, 0.0], [2.007, 4.015, 0.0], [6.022, 6.022, 1.411], [6.022, 2.007, 1.411], [2.007, 6.022, 1.411], [2.007, 2.007, 1.411], [0.0, 6.022, 2.822], [0.0, 2.007, 2.822], [4.015, 6.022, 2.822], [4.015, 2.007, 2.822], [0.0, 0.0, 4.245], [0.0, 4.015, 4.245], [4.015, 0.0, 4.245], [4.015, 4.015, 4.245], [6.031, -0.004, 5.666], [6.024, 4.01, 5.673], [2.0, -0.004, 5.666], [2.006, 4.013, 5.673], [1.997, 2.0, 7.088], [6.032, 1.997, 7.09], [1.998, 6.023, 7.092], [6.033, 6.022, 7.089], [4.014, 1.975, 8.486], [4.017, 6.04, 8.486], [8.031, 2.008, 8.535], [8.029, 6.009, 8.536], [4.023, 4.006, 9.851], [4.01, 8.021, 9.96], [8.025, 8.023, 9.955], [8.034, 4.008, 9.991], [2.082, 4.008, 11.327], [5.965, 4.003, 11.333], [1.996, 7.994, 11.375], [6.024, 0.011, 11.373], [2.342, 1.995, 13.211], [5.68, 6.014, 13.214], [2.4, 5.989, 13.242], [5.638, 2.014, 13.245], [0.015, 3.995, 14.433], [0.843, 6.502, 16.713], [7.22, 1.498, 16.641], [5.611, 4.771, 16.726], [2.457, 3.29, 16.721], [4.062, -0.052, 16.6], [3.201, 5.694, 18.888], [0.012, 3.996, 18.905], [4.876, 2.316, 18.868], [1.689, 0.834, 18.875], [6.389, 7.188, 18.924], [0.916, 6.472, 21.397], [5.512, 4.756, 21.366], [2.363, 3.284, 21.401], [7.21, 1.602, 21.425], [4.044, -0.024, 21.415]]}}], "notes_on_the_results": {"notes": ["in cell 1 the two interfaces together are rich in the semiconductor's anions, as the search could choose among a face's endings and add atoms; a real contact with fewer to draw on could have another barrier", "the search could add or remove atoms at the chemical potentials given, as if from a reservoir, and the interface energy includes what that gained; had the two crystals been their only source, with pure elements left over or the alloy's proportions shifted, the same cells would give 0.81 J/m², or less if those elements reacted in turn", "along (001) this ordered alloy is a stack of pure planes, and the search tried only three of each face's four endings, so which parent compound's layer meets the contact, and a surplus of up to a plane, may come from that limit or from only a slight preference"]}, "run_times": ["structure search with the learned potential PET-MAD (98 atoms): 530 s on 16 vCPUs (AMD EPYC).", "r²SCAN relaxation in our DFT code (98 atoms): 104 s on 16 vCPUs (Intel Xeon).", "r²SCAN single point in our DFT code (98 atoms): 344 s on 16 vCPUs (AMD EPYC)."]}